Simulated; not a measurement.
{"what": "The passage of one Ni atom through monolayer 1T-HfSe₂ with no defect.", "series": ["Metals through monolayer 1T-HfSe₂ with no defect (the metal changes)", "Ni through openings in monolayer 1T-HfSe₂ (the opening changes)", "Ni through sheets with no defect (the sheet changes)"], "method": "Plane-wave PAW DFT in our DFT code, with a smooth cutoff about 480 eV, Gaussian smearing of 0.01 eV, a dipole correction and a search for lower electronic states at each minimum and top. Structures, and every value that names no other method, are from r²SCAN+rVV10 on Γ alone, at its own lattice constant. The values of HSE06+rVV10, rev-vdW-DF2, RPBE are single points at those structures, and not their own minima or saddles. HSE06's rVV10 has our DFT code's own fitted damping. RPBE has no dispersion. Each value under energies includes the change that r²SCAN+rVV10 gave on a Γ-centred 3×3 k-mesh. The periodic cell is neutral, with one guest, and the sheet free-standing, with no substrate, metal film or field. Energies are static, with no zero-point or thermal terms, and with collinear spin and no spin–orbit coupling.", "search": "The learned potential PET-MAD-S 1.6 proposed the structures: it dropped the atom on up to ten spots of each face (or of one, where they're alike) and put it at 16 random places in the sheet, all within 2.5 Å of the cell's middle, and relaxed 9 ways through, of which 1 had its minima relaxed in DFT. The minima and tops given here were then relaxed in r²SCAN+rVV10, with every atom free and the cell fixed, the tops by a climbing elastic band. The atom was also dropped on any of the usual sites that those lacked in r²SCAN+rVV10 itself. The path is the lowest over all those hops, which may be joined through copies by symmetry. Hops that looked far lower than the highest weren't climbed. No path was tried on which the atom stays behind in place of one of the sheet's, so a lower route may exist.", "lab_check": "The barriers are unchecked, as we found no measured one for a metal's passage through a known opening. Against related measurements, mostly on supported sheets or bulk crystals, r²SCAN+rVV10 missed two of our marks. Taking a top under the free atom's energy plus 0.3 eV as passable, it gave 4 of 5 reported outcomes (3 of them inferred with DFT's help), but not the only one that was blocked, Au at bilayer silica. For K on graphene it gave a binding 46% (0.46 eV) stronger, and a height just over 7% lower, than those on graphite, against marks of 25% and 7%. It met our marks on 6 bond lengths in graphene's holes (1.2% off on average; 4 are EXAFS fits of N-doped carbon powders) and on adatoms' sites and magnetism (5 of 6 right, but not Co's site).", "known_errors": "The search can miss a lower path or minimum. A second one, with other random starts and twice the effort, moved 5 of 58 random cases' barriers by over 0.1 eV: one down by 0.4 eV (53%), and four up by 8 to 14%. Another learned potential led DFT to a barrier over 0.1 eV lower in 2 of 27 (by 4 to 5%), and to such a deeper minimum in 1 of 28 (by 7% of its binding). Cells about twice as large moved 10 barriers by 0.05 eV on average (1.5% of their mean, but 45% of the smallest), and their binding energies by up to 7%, though the cases that depend most on the k-mesh weren't among them. In 4 cases VASP, on the same structures, differed by up to 0.02 eV in the barrier (at most 8%) and up to 0.13 eV in the binding energy (29% of that one).", "definitions": "A minimum counts if the guest has pulled none of the sheet's atoms from its place, or else only where no other was found. A landing is the lowest such one that an atom dropped from that side relaxed into, which can lie within the sheet, or at which the proposed paths stopped at over 2.1 Å from the middle on that side, if the way from there has the same top. A barrier is the path's top over that landing, so it leaves out the energy to get away again afterwards. The binding energy is the free atom's and the empty sheet's, less that of the deepest minimum that counts, which needn't lie on the path. A height is over the sheet's middle plane, as that lies about the atom. The solid metal is fcc Ni.", "doubts": ["Some of these results are doubtful; see the notes after them."], "empty_sheet": {"cell": "Hf16Se32", "unstrained_lattice_constant_A": 3.755, "faces_are_alike": true, "widest_straight_channel_radius_to_the_nuclei_A": 1.24, "cell_moment_muB": {"r²SCAN+rVV10": 0.0, "HSE06+rVV10": 0.0, "rev-vdW-DF2": 0.0, "RPBE": 0.0}, "highest_filled_and_lowest_empty_level_from_the_upper_vacuum_eV": {"r²SCAN+rVV10": [-5.88, -4.96], "HSE06+rVV10": [-6.13, -4.84]}}, "free_atom_moment_muB": {"r²SCAN+rVV10": 2.0, "HSE06+rVV10": 2.0, "rev-vdW-DF2": 2.0, "RPBE": 2.0}, "energies": {"barrier_from_above_eV": {"r²SCAN+rVV10": 1.8, "HSE06+rVV10": 1.94, "rev-vdW-DF2": 1.54, "RPBE": 1.68}, "binding_energy_eV": {"r²SCAN+rVV10": 4.0, "HSE06+rVV10": 3.18, "rev-vdW-DF2": 4.26, "RPBE": 3.49}, "top_over_the_free_atom_eV": {"r²SCAN+rVV10": -2.21, "HSE06+rVV10": -1.24, "rev-vdW-DF2": -2.71, "RPBE": -1.81}, "deepest_minimum_over_the_solid_metal_eV": {"r²SCAN+rVV10": 0.85}, "top_over_the_solid_metal_eV": {"r²SCAN+rVV10": 2.64}}, "agreement": {"barrier_from_above": "The 4 functionals span 0.40 eV (22% of r²SCAN+rVV10's value), and agree on the sign.", "binding_energy": "The 4 functionals span 1.08 eV (27% of r²SCAN+rVV10's value), and agree on the sign.", "top_over_the_free_atom": "The 4 functionals span 1.47 eV (67% of r²SCAN+rVV10's value), and agree on the sign."}, "rates": {"about": "log₁₀ of the passages a second of an atom at the upper landing, by Arrhenius's law with an assumed, and not calculated, attempt frequency of 10¹³ per second. It leaves out getting away on the far side, and the atom's leaving by easier ways.", "at_100_C": {"r²SCAN+rVV10": -11.3, "HSE06+rVV10": -13.2, "rev-vdW-DF2": -7.8, "RPBE": -9.7, "spread_in_decades": 5.4}, "at_400_C": {"r²SCAN+rVV10": -0.5, "HSE06+rVV10": -1.5, "rev-vdW-DF2": 1.5, "RPBE": 0.4, "spread_in_decades": 3.0}}, "landing_from_above": {"height_A": 1.74, "nearest_neighbours_A": {"Se": [2.27, 2.27, 2.28], "Hf": [2.73, 2.75, 2.75]}, "guest_hirshfeld_moment_muB": 0.0, "guest_bader_charge_e": 0.03, "largest_move_of_a_sheet_atom_A": 0.13, "cell_moment_muB": {"r²SCAN+rVV10": 0.0, "HSE06+rVV10": 0.0, "rev-vdW-DF2": 0.0, "RPBE": 0.0}, "highest_filled_and_lowest_empty_level_from_the_upper_vacuum_eV": {"r²SCAN+rVV10": [-5.62, -4.95], "HSE06+rVV10": [-5.93, -4.84]}}, "top_of_the_path": {"height_A": -0.15, "nearest_neighbours_A": {"Se": [2.18, 2.39], "Hf": [2.41, 2.41, 2.59]}, "guest_hirshfeld_moment_muB": 0.0, "guest_bader_charge_e": -0.25, "sheet_bonds_opened": ["Hf–Se from 2.67 to 3.73 Å", "Hf–Se from 2.67 to 3.73 Å"], "largest_move_of_a_sheet_atom_A": 0.86, "cell_moment_muB": {"r²SCAN+rVV10": 0.0, "HSE06+rVV10": 0.0, "rev-vdW-DF2": 0.0, "RPBE": 0.0}, "highest_filled_and_lowest_empty_level_from_the_upper_vacuum_eV": {"r²SCAN+rVV10": [-5.87, -4.97], "HSE06+rVV10": [-6.13, -4.85]}, "energy_of_bending_the_sheet_alone_eV": 1.83}, "path": {"about": "From above to below, in r²SCAN+rVV10, without the finer mesh. Energies count from the landing from above, and the images' include the smearing's entropy.", "steps": [{"minimum_eV": 0.0, "height_A": 1.74, "nearest_neighbours_A": {"Se": [2.27, 2.27, 2.28], "Hf": [2.73, 2.75, 2.75]}}, {"hop": "not climbed, as it looked far lower than the highest"}, {"minimum_eV": -0.05, "height_A": 0.9, "nearest_neighbours_A": {"Se": [2.34, 2.34, 2.34, 2.41], "Hf": [2.53, 2.53, 2.53]}}, {"hop": "climbed", "top_eV": 1.52, "images_height_A": [0.9, 0.81, 0.42, -0.15, -0.67, -0.83, -0.9], "images_eV": [-0.05, 0.1, 0.98, 1.52, 0.98, 0.27, -0.05], "images_cell_moment_muB": [0, 0, 0, 0, 0, 0, 0]}, {"minimum_eV": -0.05, "height_A": -0.9, "nearest_neighbours_A": {"Se": [2.34, 2.34, 2.34, 2.41], "Hf": [2.53, 2.53, 2.53]}}, {"hop": "not climbed, as it looked far lower than the highest"}, {"minimum_eV": 0.0, "height_A": -1.74, "nearest_neighbours_A": {"Se": [2.27, 2.27, 2.28], "Hf": [2.73, 2.75, 2.75]}}]}, "structures": {"about": "Cartesian positions in Å, from r²SCAN+rVV10, of the guest and of 24 of the sheet's atoms about its way.", "cell": [[15.019, 0.0, 0.0], [-7.51, 13.007, 0.0], [0.0, 0.0, 17.0]], "empty": ["Hf -0.94 1.63 0.00", "Se 0.94 0.54 1.56", "Se -0.94 -0.54 -1.55", "Se -0.94 3.79 1.56", "Se -2.82 2.71 -1.56", "Hf 2.82 -4.88 0.00", "Hf 0.94 -1.63 0.00", "Se 2.82 -2.71 1.55", "Se 0.94 -3.79 -1.56", "Hf 2.81 1.63 0.00", "Se 4.69 0.54 1.56", "Se 2.82 -0.54 -1.56", "Hf 0.94 4.88 0.00", "Se 2.82 3.79 1.55", "Se 0.94 2.71 -1.56", "Hf 4.69 -1.62 0.00", "Se -4.69 -2.71 1.56", "Hf -4.69 1.62 0.00", "Se -2.82 0.54 1.56", "Se -4.69 -0.54 -1.56", "Hf -0.94 -4.88 0.00", "Hf -2.82 -1.62 0.00", "Se -0.94 -2.71 1.56", "Se -2.82 -3.79 -1.55"], "landing_from_above": ["Ni -0.94 -0.54 1.73", "Hf -0.94 1.61 0.02", "Se 1.03 0.59 1.63", "Se -0.94 -0.54 -1.60", "Se -0.94 3.79 1.57", "Se -2.79 2.71 -1.55", "Hf 2.81 -4.87 0.01", "Hf 0.92 -1.61 0.02", "Se 2.81 -2.71 1.57", "Se 0.95 -3.77 -1.55", "Hf 2.82 1.62 -0.06", "Se 4.69 0.56 1.54", "Se 2.81 -0.56 -1.55", "Hf 0.94 4.88 0.01", "Se 2.83 3.79 1.54", "Se 0.92 2.71 -1.55", "Hf 4.70 -1.62 0.01", "Se -4.69 -2.71 1.57", "Hf -4.70 1.62 -0.06", "Se -2.91 0.59 1.63", "Se -4.68 -0.56 -1.55", "Hf -0.94 -4.89 -0.07", "Hf -2.79 -1.61 0.03", "Se -0.94 -2.81 1.62", "Se -2.83 -3.78 -1.55"], "top_of_the_path": ["Ni -0.48 -0.27 -0.35", "Hf -1.04 2.01 0.18", "Se 0.84 0.48 1.50", "Se -1.31 -0.76 -2.30", "Se -0.95 3.99 1.74", "Se -2.82 2.81 -1.51", "Hf 2.87 -4.95 0.07", "Hf 1.23 -1.90 0.18", "Se 2.99 -2.82 1.74", "Se 1.02 -3.85 -1.51", "Hf 2.76 1.59 -0.02", "Se 4.66 0.54 1.57", "Se 2.80 -0.62 -1.50", "Hf 1.01 4.97 0.02", "Se 2.80 3.77 1.57", "Se 0.87 2.74 -1.50", "Hf 4.81 -1.61 0.02", "Se -4.63 -2.67 1.46", "Hf -4.72 1.63 0.01", "Se -2.83 0.48 1.43", "Se -4.82 -0.45 -1.65", "Hf -0.95 -4.90 0.01", "Hf -2.72 -1.57 -0.38", "Se -1.00 -2.69 1.43", "Se -2.80 -3.95 -1.65"]}, "notes_on_the_results": {"doubts": ["The finer k-mesh moved r²SCAN+rVV10's barrier from 1.53 to 1.80 eV, so it probably depends on the cell's size too."]}, "run_times": ["relaxation with r²SCAN+rVV10 in our DFT code (3 atoms): 8 s on 8 vCPUs (AMD EPYC).", "starting structures, relaxed by the learned potential PET-MAD-S 1.6 (48 atoms): 27 s on 4 vCPUs (AMD EPYC).", "r²SCAN+rVV10 relaxations in our DFT code, with searches for lower electronic states, 10 runs (48 to 49 atoms): 54 to 843 s each on 16 vCPUs (AMD EPYC, AMD EPYC 9755, Intel Xeon).", "a search for resting places and paths, by the learned potential PET-MAD-S 1.6 (49 atoms): 386 s on 8 vCPUs (AMD EPYC).", "r²SCAN+rVV10 climbing elastic band in our DFT code, with a search for lower electronic states at its top (49 atoms): 688 s on 16 vCPUs (Intel Xeon).", "single points in our DFT code, with searches for lower electronic states, by r²SCAN+rVV10, rev-vdW-DF2, RPBE, 5 runs (1 to 49 atoms): 107 to 2,177 s each on 16 vCPUs (AMD EPYC, Intel Xeon).", "HSE06+rVV10 single point in our DFT code, started from r²SCAN+rVV10's, with searches for lower electronic states, 5 runs (1 to 49 atoms): 30 to 54 s each on one H200.", "single points in our DFT code, with searches for lower electronic states, by r²SCAN+rVV10 (48 atoms): 189 s on 16 vCPUs (Intel Xeon).", "r²SCAN+rVV10 relaxation of the solid metal in our DFT code (1 atoms): 8 s on 8 vCPUs (AMD EPYC)."]}